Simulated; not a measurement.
{"material": "HfNiP", "space_group": "Pnma (62)", "method": "Plane-wave PAW DFT in our DFT code, on a perfect, fully ordered crystal, which may really be disordered, or stable only at another pressure or temperature. The main method, r²SCAN, relaxed it at 0 K within its space group, and searched its primitive cell for a lower electronic or magnetic state. Its Fermi surface is in r²SCAN, PBEsol, LAK (the meta-GGA of Lebeda, Aschebrock and Kümmel), HSE06 and r²SCAN with spin–orbit coupling, all from that structure and any moments, with no further search. Spin–orbit coupling is left out unless it's named. The interpolated bands were cut into sheets at a row of energies, for a thermal mean at 295 K, and Chambers's formula was summed over the electrons' semiclassical orbits on them, without magnetic breakdown. Except in any section on phonons, the scattering isn't calculated. Every state is assumed to have either the same mean free path λ or the same relaxation time, whose size then cancels from the weak-field Hall coefficient. In LAK and r²SCAN with spin–orbit coupling the sheets are the program's coarser ones, since the run with the usual ones failed. The Hall tensors for assumed scattering in LAK and r²SCAN with spin–orbit coupling, at 295 K, and any bands' parts of them, come instead from further runs, in which our own code summed the weak-field limit of Chambers's formula over the sheets' triangles, with no orbits. Those sheets were cut at the usual accuracy, though in r²SCAN with spin–orbit coupling without the program's optional refinement.", "definitions": "The Hall tensor R is that of E = (R B) × J, and is negative for electrons. Its mean is a third of its trace. The Hall density is 1/|eR|, from that mean, and counts the carriers only for a single round pocket. ρλ is the resistivity times an equal path, and its mean is that of the mean conductivity. The Hall mobility is the size of the mean R over the mean resistivity, so in an anisotropic metal it mixes directions. It's left out where the anisotropy is extreme, or puts it above the mobility for every choice of axes. The ballistic conductance is per area of the named plane. x lies along a, y in the plane of a and b, and z at right angles to both.", "tests": "Our tests, as shares of a Hall tensor's largest component (or of 0.5e-10 m³/C, if that is more), for assumed scattering: in the main method, finer meshes and sheets moved about 4,000 metals' tensors at 0 K by a median 0.3%, about one in 100 by over 10%, and the worst by 56%. Our own sum over the triangles stands in for the orbits where the usual sheets failed, where ρλ differs over tenfold between directions, or where the tensors at 0 and 295 K lie very far apart. In PBEsol, VASP with BoltzTraP2 repeated 131 cells of up to 8 atoms within a median 2.5% for equal paths and 5% for equal times, though a tenth were over about 20% off, and the worst 73%. The finer settings moved the mean transverse magnetoresistance at 100 T nm by a median 0.3% of itself and up to 20%, where it's over 0.001%. HSE06's k-mesh is twice as coarse as the others', and neither it nor the phonons' meshes were tested.", "lab_check": "Our Hall coefficients missed their lab check, which was fixed beforehand for equal paths. In 15 nonmagnetic compounds at room temperature, two of them silicides and none an aluminide, the main method's differed from the measured ones by a median 59%, with one sign wrong, and 5 of 14 elements' signs were wrong too. For equal times the compounds' differed by 57%, with no sign wrong. With the phonons' own scattering they differed by 39%, with no sign wrong, in the 14 that gave a value. Most of the measurements are of films or were read off figures, and three doubtful ones were left out. Other studies of three of our worst misses, which we looked for only afterwards, differ from those used by up to tenfold and lie nearer to ours, so these figures may overstate our errors up to twofold.", "series": ["Crystals in Pnma with 4 Ni, 4 P and 4 X in the primitive cell: Hall coefficients", "Crystals in Pnma with 4 Hf, 4 P and 4 X in the primitive cell: Hall coefficients", "Crystals in Pnma with 4 Hf, 4 Ni and 4 X in the primitive cell: Hall coefficients"], "doubts": ["Some of these results are doubtful; see the notes after them."], "with_the_phonons'_scattering": "Its phonons weren't calculated, so its stability is unchecked too.", "Hall_coefficient_at_295_K_for_assumed_scattering_1e-10_m3_C": {"r²SCAN": {"equal_mean_free_paths": {"field along a": 1.88, "field along b": 0.489, "field along c": 2.98, "mean": 1.78}, "equal_relaxation_times": {"field along a": 2.27, "field along b": -0.325, "field along c": 5.88, "mean": 2.61}}, "PBEsol": {"equal_mean_free_paths": {"field along a": 1.61, "field along b": 0.04, "field along c": 2.03, "mean": 1.23}, "equal_relaxation_times": {"field along a": 1.66, "field along b": -0.689, "field along c": 4.32, "mean": 1.76}}, "LAK": {"equal_mean_free_paths": {"field along a": 2.43, "field along b": 0.853, "field along c": 3.02, "mean": 2.1}, "equal_relaxation_times": {"field along a": 2.98, "field along b": -0.056, "field along c": 5.82, "mean": 2.92}}, "HSE06": {"equal_mean_free_paths": {"field along a": 1.76, "field along b": 2.08, "field along c": 5.22, "mean": 3.02}, "equal_relaxation_times": {"field along a": 3.27, "field along b": 0.991, "field along c": 9.46, "mean": 4.57}}, "r²SCAN with spin–orbit coupling": {"equal_mean_free_paths": {"field along a": 2.06, "field along b": 0.491, "field along c": 3.01, "mean": 1.85}, "equal_relaxation_times": {"field along a": 2.63, "field along b": -0.433, "field along c": 5.22, "mean": 2.47}}}, "its_mean_for_equal_paths": {"sign": "All 5 methods with a value have it positive, though they share that assumption.", "range_across_methods_1e-10_m3_C": 1.79, "as_percent_of_their_mean_size": 90.0}, "from_that_mean": {"r²SCAN": {"sign": "as of holes", "Hall_density_1e22_per_cm3": 3.5, "Hall_density_per_atom": 0.48, "Hall_mobility_for_each_nm_of_path_cm2_V_s": 0.864}, "PBEsol": {"sign": "as of holes", "Hall_density_1e22_per_cm3": 5.08, "Hall_density_per_atom": 0.695, "Hall_mobility_for_each_nm_of_path_cm2_V_s": 0.598}, "LAK": {"sign": "as of holes", "Hall_density_1e22_per_cm3": 2.97, "Hall_density_per_atom": 0.407, "Hall_mobility_for_each_nm_of_path_cm2_V_s": 1.02}, "HSE06": {"sign": "as of holes", "Hall_density_1e22_per_cm3": 2.07, "Hall_density_per_atom": 0.283, "Hall_mobility_for_each_nm_of_path_cm2_V_s": 1.35}, "r²SCAN with spin–orbit coupling": {"sign": "as of holes", "Hall_density_1e22_per_cm3": 3.37, "Hall_density_per_atom": 0.462, "Hall_mobility_for_each_nm_of_path_cm2_V_s": 0.881}}, "by_band_in_r²SCAN_for_equal_paths": {"about": "The bands near the Fermi level, upwards in energy, but for those with next to no part. Two that a screw axis sticks together on a face of the zone count as one.", "bands": [{"percent_of_the_conductivity": 46.9, "part_of_the_mean_Hall_coefficient_1e-10_m3_C": 6.78}, {"percent_of_the_conductivity": 53.1, "part_of_the_mean_Hall_coefficient_1e-10_m3_C": -5.0}]}, "magnetoresistance": {"about": "The rise of the resistivity in a field, in % and to no finer than 0.001, for equal paths. It depends only on the field times the path. A mean is over fields and currents along x, y and z. These values have no lab check.", "transverse_mean": {"r²SCAN": {"100 T nm": 2.3, "1000 T nm": 52.0}, "PBEsol": {"100 T nm": 2.4, "1000 T nm": 53.0}, "LAK": {"100 T nm": 2.2, "1000 T nm": 51.0}, "HSE06": {"100 T nm": 2.4, "1000 T nm": 54.0}, "r²SCAN with spin–orbit coupling": {"100 T nm": 2.9, "1000 T nm": 65.0}}, "longitudinal_mean": {"r²SCAN": {"100 T nm": 1.4, "1000 T nm": 28.0}, "PBEsol": {"100 T nm": 1.5, "1000 T nm": 29.0}, "LAK": {"100 T nm": 1.3, "1000 T nm": 27.0}, "HSE06": {"100 T nm": 1.4, "1000 T nm": 28.0}, "r²SCAN with spin–orbit coupling": {"100 T nm": 1.3, "1000 T nm": 23.0}}, "in_r²SCAN_at_100_T_nm": {"field along x": {"current along x": 0.66, "current along y": 2.4, "current along z": 1.4}, "field along y": {"current along x": 1.7, "current along y": 2.0, "current along z": 2.3}, "field along z": {"current along x": 1.6, "current along y": 4.3, "current along z": 1.5}}}, "Fermi_surface": {"r²SCAN": {"rho_lambda_1e-16_ohm_m2": {"along a": 15.0, "along b": 28.6, "along c": 22.7, "mean": 20.6}, "mean_speed_1e5_m_s": 3.15, "ballistic_conductance_1e15_S_m2": {"(001)": 0.338, "(100)": 0.436, "(010)": 0.296, "(110)": 0.336, "(101)": 0.409, "(011)": 0.31, "(111)": 0.34}}, "PBEsol": {"rho_lambda_1e-16_ohm_m2": {"along a": 15.0, "along b": 29.3, "along c": 22.2, "mean": 20.6}, "mean_speed_1e5_m_s": 2.93, "ballistic_conductance_1e15_S_m2": {"(001)": 0.344, "(100)": 0.437, "(010)": 0.292, "(110)": 0.334, "(101)": 0.412, "(011)": 0.309, "(111)": 0.339}}, "LAK": {"rho_lambda_1e-16_ohm_m2": {"along a": 14.9, "along b": 28.5, "along c": 23.1, "mean": 20.6}, "mean_speed_1e5_m_s": 3.18, "ballistic_conductance_1e15_S_m2": {"(001)": 0.335, "(100)": 0.439, "(010)": 0.297, "(110)": 0.339, "(101)": 0.41, "(011)": 0.31, "(111)": 0.341}}, "HSE06": {"rho_lambda_1e-16_ohm_m2": {"along a": 16.4, "along b": 29.1, "along c": 25.5, "mean": 22.3}, "mean_speed_1e5_m_s": 4.16, "ballistic_conductance_1e15_S_m2": {"(001)": 0.305, "(100)": 0.401, "(010)": 0.286, "(110)": 0.316, "(101)": 0.374, "(011)": 0.294, "(111)": 0.319}}, "r²SCAN with spin–orbit coupling": {"rho_lambda_1e-16_ohm_m2": {"along a": 15.5, "along b": 28.7, "along c": 23.0, "mean": 21.0}, "mean_speed_1e5_m_s": 3.07, "ballistic_conductance_1e15_S_m2": {"(001)": 0.331, "(100)": 0.423, "(010)": 0.292, "(110)": 0.332, "(101)": 0.4, "(011)": 0.305, "(111)": 0.336}}}, "at_0_K": {"Hall_coefficient_1e-10_m3_C": {"r²SCAN": {"equal_mean_free_paths": {"field along a": 2.12, "field along b": 0.452, "field along c": 4.06, "mean": 2.21}, "equal_relaxation_times": {"field along a": 2.81, "field along b": -0.236, "field along c": 7.96, "mean": 3.51}}}, "largest_change_of_a_component_with_finer_meshes_and_sheets_in_r²SCAN": {"equal_mean_free_paths": {"1e-10_m3_C": 0.016, "percent_of_the_largest_component": 0.4}, "equal_relaxation_times": {"1e-10_m3_C": 0.011, "percent_of_the_largest_component": 0.1}}}, "copper_calculated_likewise": {"Hall_coefficient_at_295_K_1e-10_m3_C": {"with_the_phonons'_scattering": {"r²SCAN": -0.399, "PBEsol": -0.389, "RPBE": -0.477}, "equal_mean_free_paths": {"r²SCAN": -0.357, "PBEsol": -0.358, "LAK": -0.35, "HSE06": -0.375}, "equal_relaxation_times": {"r²SCAN": -0.452, "PBEsol": -0.453, "LAK": -0.444, "HSE06": -0.472}}, "transverse_magnetoresistance_at_100_T_nm_percent": {"r²SCAN": 0.027, "PBEsol": 0.027, "LAK": 0.027, "HSE06": 0.028}}, "structure_in_r²SCAN": {"conventional_cell": {"lengths_A": [6.2791, 3.6857, 7.1012], "angles_deg": [90.0, 90.0, 90.0]}, "primitive_vectors_A": [[6.2791, 0.0, 0.0], [0.0, 3.6857, 0.0], [0.0, 0.0, 7.1012]], "fractional_sites": [["Hf", 0.0188, 0.25, 0.1833], ["Hf", 0.4812, 0.75, 0.6833], ["Hf", 0.9812, 0.75, 0.8167], ["Hf", 0.5188, 0.25, 0.3167], ["Ni", 0.1556, 0.25, 0.5677], ["Ni", 0.3444, 0.75, 0.0677], ["Ni", 0.8444, 0.75, 0.4323], ["Ni", 0.6556, 0.25, 0.9323], ["P", 0.2787, 0.25, 0.8888], ["P", 0.2213, 0.75, 0.3888], ["P", 0.7213, 0.75, 0.1112], ["P", 0.7787, 0.25, 0.6112]]}, "notes_on_the_results": {"doubts": ["In HSE06 the program warned of a possible lower state, with a gap or unpaired spins, though true metals can get that warning too. None was searched for.", "For a field along at least one axis, the Hall coefficient's sign depends on the scattering.", "In r²SCAN its bands' parts of the mean Hall coefficient for equal paths nearly cancel, so unequal scattering could change even its sign."]}, "run_times": ["r²SCAN relaxation of the crystal, with a search for lower electronic states, in our DFT code (12 atoms): 277 s on 32 vCPUs (Intel Xeon).", "r²SCAN Fermi sheets at 295 K, with their orbits in a magnetic field, in our DFT code (12 atoms): 255 s on 16 vCPUs (AMD EPYC).", "r²SCAN Fermi sheets at 0 K, with their orbits in a magnetic field, in our DFT code, 2 runs (12 atoms): 37 to 98 s each on 16 vCPUs (AMD EPYC, Intel Xeon).", "PBEsol Fermi sheets at 295 K, with their orbits in a magnetic field, in our DFT code (12 atoms): 119 s on 16 vCPUs (AMD EPYC 9R45).", "LAK Fermi sheets at 295 K, with their orbits in a magnetic field, in our DFT code, in which at least one calculation stopped for want of memory: 271 s on 16 vCPUs (Intel Xeon).", "LAK Fermi sheets at 295 K, with their orbits in a magnetic field, in our DFT code (12 atoms): 46 s on 16 vCPUs (AMD EPYC).", "HSE06 Fermi sheets at 295 K, with their orbits in a magnetic field, in our DFT code (12 atoms): 570 s on 16 vCPUs (AMD EPYC 9755).", "r²SCAN with spin–orbit coupling Fermi sheets at 295 K, with their orbits in a magnetic field, in our DFT code, in which at least one calculation stopped for want of memory: 447 s on 16 vCPUs (AMD EPYC 9755).", "r²SCAN with spin–orbit coupling Fermi sheets at 295 K, with their orbits in a magnetic field, in our DFT code (12 atoms): 161 s on 16 vCPUs (AMD EPYC).", "LAK Fermi sheets at 295 K, for the sum over their triangles, in our DFT code, 2 runs (12 atoms): 67 to 186 s each on 16 vCPUs (AMD EPYC, Intel Xeon).", "r²SCAN with spin–orbit coupling Fermi sheets at 295 K, for the sum over their triangles, in our DFT code (12 atoms): 297 s on 16 vCPUs (Intel Xeon)."]}